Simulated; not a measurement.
{"formula": "V2O3", "space_group": "C2/c", "property": "core-level binding energy in X-ray photoemission", "of": {"line": "O 1s"}, "method": {"name": "HSE06 without the valence electrons' spin–orbit coupling, with a core electron taken out of one atom in a supercell of 80 atoms, and the valence electrons relaxed (ΔSCF)", "program": "dft", "known_error": "In our tests without moments, this calculation in HSE06 missed 25 measured lines of B to Ti by 0.45 eV on average, mostly on the low side."}, "notes": ["The spins were started in the crystal's antiferromagnetic order, but without its U.", "Counted from the valence band's top, an energy tells as much of that top as of the atom's charge, and a spectrum that is counted from the Fermi level would lie higher.", "The sites of O are numbered as the structure lists them, and a value without a site is the mean over its atoms.", "The energies are the calculation's own, with no measured line to set their scale. In the supercell, the DFT code's search for a lower state of the electrons was off. Satellites, vibrations and surfaces are left out.", "The remaining notes are on the crystal's structure and ground state.", "In our tests on oxides, the gap in r²SCAN with a U missed measured ones by 0.5 eV on average, and was about as often too wide as too narrow.", "r²SCAN+U can choose the wrong magnetic order, or give one to a crystal that really has none.", "With a U, an order of the d orbitals can distort a crystal far more than it really does."], "caution": "The crystal's structure or ground state is in some doubt; see the notes after the results.", "values": {"binding_energy_from_the_valence_band_top_eV": 528.29, "binding_energy_from_the_valence_band_top_by_site_eV": {"O1": 528.32, "O2": 528.27}, "counted_from": "the valence band's top"}, "structure": {"cell": {"a": 8.631, "b": 5.074, "c": 5.545, "beta": 123.34}, "sites": [["V", "8f", 0.0955, 0.2469, 0.0482], ["O", "4e", 0, 0.0697, 0.25], ["O", "8f", 0.1527, 0.4001, 0.7579]], "relaxed_in": "r²SCAN+U (U = 1 eV on V)", "starting_structure": "a measured one from the Crystallography Open Database"}, "ground_state": {"method": "r²SCAN+U", "program": "dft", "energy_above_hull_meV_per_atom": 0, "magnetic_order": "antiferromagnetic", "kind_of_order_is_decided_in_this_method": false}, "notes_on_the_results": {"notes": ["The same calculation in plain r²SCAN gives a mean of 530.08 eV. Part of that difference is the core's own, and alike in all of the element's crystals.", "The hole leaves the supercell charged. The DFT code adds 0.27 eV for its periodic images, with the electrons' permittivity of 7.1 to 9.8 that it gives in PBEsol+U.", "The remaining notes are on the crystal's structure and ground state.", "The crystal's relaxation began in space group R-3c with 10 atoms in the primitive cell, and didn't keep that symmetry.", "The magnetic order is undecided, since the states that were compared may fill their orbitals differently.", "Against the structure on which the magnetic orders were first compared, the lowest one's relaxation strains the crystal by up to 2.5% and shifts atoms by up to 0.07 Å."]}, "run_times": {"this_property": ["HSE06 single point (20 atoms, 32 k-points, spin-polarised): 3.1 min on 16 vCPUs (AMD EPYC).", "PBEsol+U DFPT permittivity and Born charges with their ground state (20 atoms, 160 k-points, 640-point k-mesh for the field's response in a reduced basis, spin-polarised): 7.4 min on 32 vCPUs (AMD EPYC).", "pydefect, image-charge correction: 3 s on 4 vCPUs (AMD EPYC).", "HSE06 ΔSCF core-level binding energy from a ground state and a core-hole run, 2 runs (80 atoms, 2×2×2 k-mesh, spin-polarised): 1.8 to 1.9 h each on 32 vCPUs.", "r²SCAN+U single point (20 atoms, 32 k-points, spin-polarised): 11 s on 4 vCPUs (AMD EPYC).", "r²SCAN single point (20 atoms, 32 k-points, spin-polarised): 20 s on 4 vCPUs (AMD EPYC).", "r²SCAN ΔSCF core-level binding energy from a ground state and a core-hole run, 2 runs (80 atoms, 2×2×2 k-mesh, spin-polarised): 1.9 to 4.0 min each on 16 vCPUs (AMD EPYC).", "Together these used 127 vCPU-hours."]}}